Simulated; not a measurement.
{"series": "Capture at the levels of N_O–Sn_Ga in crystalline InGaZnO₄, with Ga and Zn ordered in rows", "what_changes": "the charge", "about": "These values are gathered from the members' own records, and the series may have further members that aren't given here. A pair of members is compared in the methods that have both. The methods disagree on it if two put it in opposite orders, each by more than any stated margin, and it's otherwise too close to tell if one is within that margin. Signs are counted likewise. A percentage is null where the mean size is within the margin. Agreement between methods doesn't show that they're right.", "quantities": [{"quantity": "the level above the valence band, in eV", "methods_and_checks": ["DFT, in supercells of 120 to 224 sites, with the screened hybrid HSE06, r²SCAN with 1/ε∞ of exact exchange (DD-r²SCAN), the middle-range hybrid HISS and plain r²SCAN. Each has its own band edges and its own curves, along the line between the two charges' minima. A small v is a vacancy. HSE06's levels passed their lab check, missing 55 measured ones, mostly in Si, Ge and GaN, by 0.13 eV on average (10% of the gap), while HISS's and r²SCAN's failed it. HSE06's differences within a host missed by 0.14 eV, nearly their own mean size, its only three in oxides were about 0.4 eV too shallow, and no gate oxide or silicon nitride was checked."], "members": [{"member": "(+3/+2)", "note": "It lies on site 3 of O's 4 kinds (2 Ga and 2 Zn at a mean 2.03 Å in the crystal). +2 is never the stable charge. Its own record has further notes. It's outside the gap in r²SCAN.", "HSE06": 0.58, "DD-r²SCAN": 1.19, "HISS": 1.2, "r²SCAN": -0.36}, {"member": "(+1/0)", "note": "It lies on site 3 of O's 4 kinds (2 Ga and 2 Zn at a mean 2.03 Å in the crystal). Its own record has further notes.", "HSE06": 1.36, "DD-r²SCAN": 2.06, "HISS": 1.99, "r²SCAN": 0.56}], "agreement": {"margin": 0.03, "all methods": {"on_each_pair's_order": {"disagree": 0}}, "DD-r²SCAN against HSE06": {"on_each_member's_sign": {"disagree": 0}, "on_each_pair's_order": {"disagree": 0}, "mean_difference": 0.655, "mean_absolute_difference_as_percent_of_the_mean_size": 67.5, "mean_absolute_difference_in_changes_between_members_as_percent_of_their_mean_size": 11.5}, "HISS against HSE06": {"on_each_member's_sign": {"disagree": 0}, "on_each_pair's_order": {"disagree": 0}, "mean_difference": 0.625, "mean_absolute_difference_as_percent_of_the_mean_size": 64.4, "mean_absolute_difference_in_changes_between_members_as_percent_of_their_mean_size": 1.3}, "r²SCAN against HSE06": {"on_each_pair's_order": {"disagree": 0}, "mean_difference": -0.87, "mean_absolute_difference_as_percent_of_the_mean_size": 89.7, "mean_absolute_difference_in_changes_between_members_as_percent_of_their_mean_size": 17.9}}}, {"quantity": "the mean of the two charges' relaxation energies, in eV", "methods_and_checks": ["DFT, in supercells of 120 to 224 sites, with the screened hybrid HSE06, r²SCAN with 1/ε∞ of exact exchange (DD-r²SCAN), the middle-range hybrid HISS and plain r²SCAN. Each has its own band edges and its own curves, along the line between the two charges' minima. A small v is a vacancy. These missed their lab check: 20 in HSE06, mostly in GaN, were too large by 0.17 eV on average (53% of their mean), as an offset and not a factor, though changes within a host were good to 28%."], "members": [{"member": "(+3/+2)", "note": "It lies on site 3 of O's 4 kinds (2 Ga and 2 Zn at a mean 2.03 Å in the crystal). +2 is never the stable charge. Its own record has further notes. r²SCAN's rests on an extended curve.", "HSE06": 1.31, "DD-r²SCAN": 1.42, "HISS": 1.49, "r²SCAN": 1.04}, {"member": "(+1/0)", "note": "It lies on site 3 of O's 4 kinds (2 Ga and 2 Zn at a mean 2.03 Å in the crystal). Its own record has further notes.", "HSE06": 1.05, "DD-r²SCAN": 1.18, "HISS": 1.25, "r²SCAN": 0.8}], "agreement": {"margin": 0.03, "all methods": {"on_each_member's_sign": {"disagree": 0}, "on_each_pair's_order": {"disagree": 0}}, "DD-r²SCAN against HSE06": {"on_each_member's_sign": {"disagree": 0}, "on_each_pair's_order": {"disagree": 0}, "mean_difference": 0.12, "mean_absolute_difference_as_percent_of_the_mean_size": 10.2, "mean_absolute_difference_in_changes_between_members_as_percent_of_their_mean_size": 7.7}, "HISS against HSE06": {"on_each_member's_sign": {"disagree": 0}, "on_each_pair's_order": {"disagree": 0}, "mean_difference": 0.19, "mean_absolute_difference_as_percent_of_the_mean_size": 16.1, "mean_absolute_difference_in_changes_between_members_as_percent_of_their_mean_size": 7.7}, "r²SCAN against HSE06": {"on_each_member's_sign": {"disagree": 0}, "on_each_pair's_order": {"disagree": 0}, "mean_difference": -0.26, "mean_absolute_difference_as_percent_of_the_mean_size": 22.0, "mean_absolute_difference_in_changes_between_members_as_percent_of_their_mean_size": 7.7}}}, {"quantity": "the classical barrier to capturing an electron, in eV, where the level is in the gap and the curves give one under 2.5", "methods_and_checks": ["DFT, in supercells of 120 to 224 sites, with the screened hybrid HSE06, r²SCAN with 1/ε∞ of exact exchange (DD-r²SCAN), the middle-range hybrid HISS and plain r²SCAN. Each has its own band edges and its own curves, along the line between the two charges' minima. A small v is a vacancy. These missed their lab check: half of 16 in HSE06 were 0.12 to 2.3 eV where the measured activation energy is under 0.09, so a high one doesn't show that the real capture is slow."], "members": [{"member": "(+3/+2)", "note": "It lies on site 3 of O's 4 kinds (2 Ga and 2 Zn at a mean 2.03 Å in the crystal). +2 is never the stable charge. Its own record has further notes."}, {"member": "(+1/0)", "note": "It lies on site 3 of O's 4 kinds (2 Ga and 2 Zn at a mean 2.03 Å in the crystal). Its own record has further notes.", "HSE06": 0.06, "r²SCAN": 0.02}]}, {"quantity": "the classical barrier to capturing a hole, in eV, where the level is in the gap and the curves give one under 2.5", "methods_and_checks": ["DFT, in supercells of 120 to 224 sites, with the screened hybrid HSE06, r²SCAN with 1/ε∞ of exact exchange (DD-r²SCAN), the middle-range hybrid HISS and plain r²SCAN. Each has its own band edges and its own curves, along the line between the two charges' minima. A small v is a vacancy. These missed their lab check: half of 16 in HSE06 were 0.12 to 2.3 eV where the measured activation energy is under 0.09, so a high one doesn't show that the real capture is slow."], "members": [{"member": "(+3/+2)", "note": "It lies on site 3 of O's 4 kinds (2 Ga and 2 Zn at a mean 2.03 Å in the crystal). +2 is never the stable charge. Its own record has further notes.", "DD-r²SCAN": 0.0, "HISS": 0.01}, {"member": "(+1/0)", "note": "It lies on site 3 of O's 4 kinds (2 Ga and 2 Zn at a mean 2.03 Å in the crystal). Its own record has further notes.", "HSE06": 0.07, "r²SCAN": 0.01}]}]}